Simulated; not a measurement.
{"formula": "Zn2TeS", "space_group": "Cm", "property": "piezoelectric response", "method": {"name": "r²SCAN, from the Berry phases and stresses of strained cells, the Born charges and the vibrations at Γ, at 0 K", "program": "dft", "known_error": "In our tests of r²SCAN on three crystals like wurtzite, d₃₃ was 2 to 20% from the measured one, and a soft crystal's coefficients, or those whose electrons' and atoms' parts largely cancel, can be much further off."}, "notes": ["The coefficients are the independent ones of one domain, in Voigt's notation, with x along a and y in the plane of a and b. e is for a held strain, and d for a free crystal.", "The values leave out spin–orbit coupling.", "The remaining notes are on the crystal's structure and ground state.", "The gap in r²SCAN is typically 20 to 30% too narrow, by our tests."], "caution": "Some of these results are doubtful; see the notes after them.", "structure": {"cell": {"a": 13.464, "b": 4.078, "c": 7.037, "beta": 100.39}, "sites": [["Zn", "2a", 0, 0, 0], ["Zn", "2a", 0.2278, 0, 0.748], ["Zn", "2a", 0.4718, 0, 0.4433], ["Zn", "2a", 0.7437, 0, 0.2031], ["Te", "2a", 0.4256, 0, 0.7915], ["Te", "2a", 0.6692, 0, 0.5256], ["S", "2a", 0.1784, 0, 0.0482], ["S", "2a", 0.921, 0, 0.275]], "relaxed_in": "r²SCAN", "starting_structure": "a calculated one from the Alexandria database"}, "values": {"largest_longitudinal_e_C_per_m2": 0.07, "largest_longitudinal_d_pC_per_N": 0.7, "largest_shear_d_pC_per_N": 1.0, "size_of_hydrostatic_d_pC_per_N": 0.7, "largest_longitudinal_g_mV_m_per_N": 7.8, "largest_thickness_coupling_k2_percent": 0.1, "largest_shear_thickness_coupling_k2_percent": 0.0, "largest_clamped_film_e31f_C_per_m2": 0.05, "largest_harvesting_figure_GPa": 0.0, "e_C_per_m2": {"e11": 0.01, "e12": 0.03, "e13": 0.04, "e15": 0.0, "e24": 0.04, "e26": 0.02, "e31": 0.02, "e32": 0.07, "e33": 0.02, "e35": 0.02}, "d_pC_per_N": {"d11": -0.1, "d12": 0.1, "d13": 0.3, "d15": 0.0, "d24": 0.9, "d26": 0.4, "d31": 0.0, "d32": 0.6, "d33": 0.0, "d35": 0.6}, "elastic_constants_GPa": {"C11": 115, "C12": 30.6, "C13": 40.1, "C22": 109, "C23": 45.0, "C33": 98.1, "C44": 35.9, "C55": 31.2, "C66": 23.1, "C15": 2.9, "C25": 8.2, "C35": -12.8, "C46": 8.4}}, "ground_state": {"method": "r²SCAN", "program": "dft", "energy_above_hull_meV_per_atom": 50, "magnetic_order": "none"}, "notes_on_the_results": {"notes": ["The longitudinal e is largest in size along (x, y, z) = (0.33, 0.72, 0.61), at +0.07 C/m². Of that, +0.72 comes from the electrons with the atoms held, and −0.65 from the atoms' shifts.", "A plate's most nearly longitudinal thickness vibration has a coupling k² of up to 0.1%, with the plate's normal along (x, y, z) = (0.37, 0.66, 0.66). Along it, the static permittivity with the cell held is 10.0, and the stiffness against stretching is 111 GPa. A shear thickness vibration's k² is under 0.1% in any cut.", "In a film that its substrate holds in the plane, the transverse coefficient e₃₁,f, which is the charge on its faces for a stretch in the plane, is up to 0.05 C/m² in size, with the film's normal along (x, y, z) = (−0.39, 0.00, 0.92). The harvesting figure e₃₁,f²/ε is under 0.1 GPa.", "In size, the largest longitudinal d is 0.7 pC/N, along (x, y, z) = (0.30, 0.76, 0.58). The largest voltage coefficient g of a plate with electrodes on its faces, which is d over the free crystal's permittivity, both along its normal, is 7.8 mV m/N, along (x, y, z) = (0.30, 0.75, 0.59). The largest shear coefficient of any cut is 1.0 pC/N in size, with the field along b, and the shear in a plane that contains the field. The hydrostatic coefficient, which is the polarisation that an equal pressure on all sides gives, is 0.7 pC/N in size.", "No total e here reaches 0.1 C/m², and two programs' values can differ by 0.02 C/m², so e and the figures that follow from it are rough."]}, "run_times": {"this_property": ["r²SCAN DFPT Γ-point phonons, permittivity and Born charges with their ground state (8 atoms, 80 k-points, 640-point k-mesh for the density and further k-points of its own for the field's response): 95 s on 16 vCPUs (AMD EPYC).", "r²SCAN single point with Berry-phase polarisation, 5 runs (8 atoms, 320 k-points): 80 to 94 s each on 4 vCPUs (AMD EPYC), summing to 7.1 min.", "r²SCAN single point with Berry-phase polarisation, 4 runs (8 atoms, 320 k-points): 39 to 77 s each on 16 vCPUs, summing to 3.4 min.", "Together these used 1.8 vCPU-hours."]}}